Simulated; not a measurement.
{"formula": "MgSnAs2", "space_group": "I-42d", "property": "lattice thermal conductivity", "of": {"temperature_K": 600}, "method": {"name": "the phonons' Boltzmann equation with three-phonon, four-phonon and isotope scattering, and wave-like tunnelling between branches, on forces from r²SCAN+rVV10", "program": "The DFT code, phono3py 4.13 and FourPhonon 1.3, with our own scripts for the force constants", "known_error": "In our test of r²SCAN near 300 K on 44 crystals that are bonded in three dimensions, it lay typically 13% above single crystals' measured values and 50% above polycrystals', and one in ten was off by a factor of 2."}, "notes": ["The crystal is taken as perfectly ordered, and any mixing of its elements on one kind of site, as in a solid solution, would usually lower the conductivity, and greatly if their masses differ widely.", "The conductivity is a mean over directions, for the perfect lattice as it is at 0 K, whether or not that survives to this temperature.", "The force constants were fitted to the forces in 140 randomly displaced supercells, with Born charges found by perturbation theory with r²SCAN.", "The strongest bonds set the cubic forces' share, which says little of a loosely held atom.", "The carriers' medians are weighted by the heat that each mode carries, and that of the free path needn't be the product of the other two. These medians follow whichever modes still carry the heat, so more scattering can raise them.", "Branches are counted from the lowest at each wavevector.", "The phonons' mesh has 1,210 wavevectors, and a listed mode's share of the heat is that of all its equivalent wavevectors together. The modes nearest Γ also stand for the longer waves that the mesh misses, so their shares, and those of the lowest frequencies, depend on the mesh. The four-phonon rates are sampled at random, so the lifetime and share of a mode that is scattered mostly that way can be far off.", "Tunnelling between branches is in the conductivity, and is left out of the shares of the heat and of the medians.", "The grains' walls are taken to scatter every phonon. The values by axis within one grain have the bulk crystal's tunnelling.", "Wavevectors q are in the reciprocal axes of the conventional cell.", "The values leave out spin–orbit coupling."], "caution": "The crystal's structure or ground state is in some doubt; see the notes after the results.", "structure": {"cell": {"a": 6.072, "c": 11.871}, "sites": [["Mg", "4a", 0, 0, 0], ["Sn", "4b", 0, 0, 0.5], ["As", "8d", 0.2499, 0.25, 0.125]], "relaxed_in": "r²SCAN+rVV10", "starting_structure": "a calculated one from the Materials Project"}, "values": {"conductivity_W_per_m_K": 5.8, "conductivity_by_axis_W_per_m_K": {"a": 5.7, "b": 5.7, "c": 6.0}, "isotopically_pure_conductivity_W_per_m_K": 5.8, "conductivity_in_100_nm_grains_W_per_m_K": 2.9, "conductivity_by_axis_within_one_100_nm_grain_W_per_m_K": {"a": 2.8, "b": 2.8, "c": 2.9}, "frequency_below_which_heat_is_carried_in_100_nm_grains_cm-1": {"50%": 46, "90%": 111}, "percent_of_heat_by_the_lowest_three_branches_in_100_nm_grains": 66, "lattice_thermal_diffusivity_mm2_per_s": 3.9, "isochoric_heat_capacity_MJ_per_m3_K": 1.49, "heat_carriers": {"median_free_path_nm": 130, "median_speed_km_per_s": 2.2, "median_lifetime_ps": 47, "percent_of_heat_capacity_that_carries_half_the_heat": 0.65}, "frequency_below_which_heat_is_carried_cm-1": {"50%": 34, "90%": 86}, "percent_of_heat_by_frequency_cm-1": {"0 to 20": 18, "20 to 40": 43, "40 to 60": 22, "60 to 80": 6, "80 to 100": 5, "100 to 120": 3, "over 120": 4}, "percent_of_heat_by_branch": {"1": 31, "2": 31, "3": 20, "4": 2, "5": 2, "6": 2, "7 to 24": 12}, "modes_that_carry_the_most_heat": [{"branch": 2, "at": "q = (1/11, 0, 0)", "equivalent_wavevectors": 4, "frequency_cm-1": 14, "speed_km_per_s": 2.7, "lifetime_ps": 320, "percent_of_heat": 4.3}, {"branch": 1, "at": "q = (1/11, 0, 0)", "equivalent_wavevectors": 4, "frequency_cm-1": 12, "speed_km_per_s": 2.4, "lifetime_ps": 350, "percent_of_heat": 4.0}, {"branch": 3, "at": "q = (1/11, 0, 1/5)", "equivalent_wavevectors": 8, "frequency_cm-1": 34, "speed_km_per_s": 4.2, "lifetime_ps": 60, "percent_of_heat": 3.9}, {"branch": 3, "at": "q = (1/11, 0, 0)", "equivalent_wavevectors": 4, "frequency_cm-1": 21, "speed_km_per_s": 4.1, "lifetime_ps": 120, "percent_of_heat": 3.8}, {"branch": 2, "at": "q = (1/11, 0, 1/5)", "equivalent_wavevectors": 8, "frequency_cm-1": 21, "speed_km_per_s": 2.6, "lifetime_ps": 130, "percent_of_heat": 3.3}, {"branch": 3, "at": "q = (1/11, 1/11, 1/5)", "equivalent_wavevectors": 8, "frequency_cm-1": 42, "speed_km_per_s": 4.2, "lifetime_ps": 40, "percent_of_heat": 2.2}, {"branch": 3, "at": "q = (1/11, 1/11, 0)", "equivalent_wavevectors": 4, "frequency_cm-1": 31, "speed_km_per_s": 4.2, "lifetime_ps": 69, "percent_of_heat": 2.1}, {"branch": 1, "at": "q = (0, 0, 1/5)", "equivalent_wavevectors": 2, "frequency_cm-1": 15, "speed_km_per_s": 2.6, "lifetime_ps": 240, "percent_of_heat": 1.9}], "heat_capacity_weighted_anharmonic_linewidth_percent_of_frequency": 2.0, "cubic_forces_at_classical_thermal_displacements_percent_of_harmonic": 26, "four_phonon_percent_of_heat_carrying_phonons_scattering": 20, "tunnelling_percent_of_conductivity": 2}, "ground_state": {"method": "r²SCAN+rVV10", "program": "dft", "energy_above_hull_meV_per_atom": 0, "magnetic_order": "none"}, "notes_on_the_results": {"notes": ["The conductivity would be 27% higher without four-phonon scattering, and unchanged in the relaxation-time approximation.", "Our own correction for the longest sound waves, which phono3py's mesh samples poorly, gives 14% of the conductivity.", "Tunnelling isn't calculated again for the mean values without four-phonon scattering, with one isotope of each element and in grains, but is held at 0.13 W/(m K).", "By the fitted force constants, the lowest optical mode at Γ is 65 cm⁻¹, moving the atoms mostly perpendicular to c, with 51% of its kinetic energy on As, 38% on Sn and 11% on Mg; and the lowest mode of the waves that double the cell, at q = (1/2, 1/2, 0), is 46 cm⁻¹, with 51% of its kinetic energy on Sn and 45% on As.", "A separate calculation of its harmonic spectrum, by frozen waves, found no imaginary mode at its own wavevectors.", "The remaining notes are on the crystal's structure and ground state.", "At its size, the gap in r²SCAN+rVV10 is typically 20 to 40% too narrow, by our tests, and can be under half the real one."]}, "run_times": {"this_property": ["Drawing of randomly displaced supercells: 1 s on 4 vCPUs (Intel Xeon).", "r²SCAN+rVV10 single point, 144 runs: from 10 s (24 atoms, 9 k-points) to 3.7 min (40 atoms, 16 k-points) on 4 vCPUs, summing to 87 min.", "r²SCAN DFPT permittivity and Born charges with their ground state (8 atoms, 5×5×5 k-mesh, 9×9×9 k-mesh for the density and further k-points of its own for the field's response): 2.4 min on 4 vCPUs (Intel Xeon 6975P-C).", "phono3py and FourPhonon, phonon Boltzmann transport with three-phonon scattering and randomly sampled four-phonon processes, after a fit of force constants to given forces (8 atoms, 1,210 three-phonon q-points): 2.1 min on 16 vCPUs (AMD EPYC).", "Together these used 6.5 vCPU-hours."]}}